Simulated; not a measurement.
{"formula": "SrMgSnSe4", "space_group": "Fdd2", "property": "the gap and the moments in HISS, a hybrid with two range separations", "method": {"name": "a middle-range hybrid, starting from the crystal as relaxed in r²SCAN+rVV10", "program": "dft", "run_in": "HISS", "in_general": "HISS has exact exchange only at middle range (Lucero et al., 2012). Spin–orbit coupling and zero-point motion are left out. Allowing for those, in our tests it usually beat HSE06 in main-group semiconductors above 1.5 eV (tetrahedral ones mostly within 0.3), copper and silver halides, and wide-gap ionic crystals, though there it stays too narrow. Narrower gaps were too wide, and transition-metal oxides' by up to 3 eV. The DFT code gives the levels and the moments, and our own scripts find the band edges among them.", "caveats": ["The authors of HISS fitted its three parameters partly to the band gaps of a small set of solids, and this crystal may have been among them."]}, "notes": ["The DFT code calculated the crystal as relaxed in r²SCAN+rVV10, with no atom moved, in HISS, which has exact exchange only at middle range, on PBE: at most 36%, where two electrons are 0.8 Å apart, and none where they meet or are far apart."], "structure": {"cell": {"a": 21.787, "b": 21.918, "c": 13.425}, "sites": [["Sr", "8a", 0, 0, 0], ["Sr", "8a", 0, 0, 0.496], ["Sr", "16b", 0.0018, 0.2473, 0.9976], ["Mg", "16b", 0.0732, 0.3745, 0.283], ["Mg", "16b", 0.1126, 0.3764, 0.7501], ["Sn", "16b", 0.0693, 0.1252, 0.2067], ["Sn", "16b", 0.1151, 0.1246, 0.7473], ["Se", "16b", 0.0319, 0.1232, 0.8767], ["Se", "16b", 0.0328, 0.3758, 0.6137], ["Se", "16b", 0.037, 0.3743, 0.1026], ["Se", "16b", 0.0389, 0.1268, 0.3875], ["Se", "16b", 0.1231, 0.2147, 0.6286], ["Se", "16b", 0.1236, 0.0365, 0.6249], ["Se", "16b", 0.124, 0.0348, 0.1288], ["Se", "16b", 0.1241, 0.2146, 0.1257]], "relaxed_in": "r²SCAN+rVV10", "starting_structure": "a measured one from the Crystallography Open Database"}, "values": {"band_gap_by_HISS_in_eV": 3.26, "excess_of_the_least_direct_gap_over_the_band_gap_by_HISS_in_eV": 0}, "notes_on_the_results": {"notes": ["Band gap (HISS): 3.26 eV, direct, at Γ. r²SCAN+rVV10's own gap is 2.40 eV, and direct."]}, "run_times": {"this_calculation": ["HISS single point with band energies (56 atoms, 4 k-points, bands at 3 k-points): 19 min on 32 vCPUs (AMD EPYC)."]}}